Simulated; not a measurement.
{"formula": "Hf3Ag4", "space_group": "I4/mmm", "property": "a calculation that gave no result", "of": {"calculation": "magnetocrystalline anisotropy", "settings": {"functional": "r2SCAN", "self-consistent": false}}, "method": {"name": "magnetocrystalline anisotropy, for the crystal as relaxed in r²SCAN", "program": "dft"}, "notes": ["The remaining notes are on the crystal's structure and ground state.", "r²SCAN can give a metal moments that are too large, or that the real one lacks, and can choose the wrong order."], "caution": "The crystal's structure or ground state is in some doubt; see the notes after the results.", "structure": {"cell": {"a": 3.462, "c": 22.101}, "sites": [["Hf", "2a", 0, 0, 0], ["Hf", "4e", 0, 0, 0.2916], ["Ag", "4e", 0, 0, 0.1363], ["Ag", "4e", 0, 0, 0.4299]], "relaxed_in": "r²SCAN", "starting_structure": "a calculated one, made by putting other elements into a structure from the Materials Project or the Crystallography Open Database and relaxing it with the learned potential PET-OMat"}, "ground_state": {"method": "r²SCAN", "program": "dft", "energy_above_hull_meV_per_atom": 27, "magnetic_order": "antiferromagnetic", "kind_of_order_is_decided_in_this_method": false}, "notes_on_the_results": {"notes": ["The anisotropy is not settled, since the spins' response to spin–orbit coupling could not be solved.", "The remaining notes are on the crystal's structure and ground state.", "The magnetic order is undecided, since the lowest states are too close to rank with confidence."]}, "run_times": {"this_calculation": ["r²SCAN single point with force-theorem magnetic anisotropy, stopped by an error (14 atoms, 162 k-points, spin-polarised): 84 s on 16 vCPUs (AMD EPYC)."]}}